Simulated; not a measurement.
{"formula": "Sc4FeAu3", "space_group": "P4/mmm", "property": "plasma frequency and Fermi velocity", "method": {"name": "r²SCAN", "program": "The DFT code and BoltzTraP2 26.3.1", "known_error": "In our tests on 28 metals, its plasma frequencies missed the measured ones by 13% in the median and were mostly too high, most of all in the magnets Fe and FeSn, at 1.7 and 2.6 times the measured."}, "notes": ["BoltzTraP2 interpolated the bands from 900 irreducible k-points. The sums over the Fermi surface are at 300 K, without spin–orbit coupling. The plasma frequency is Drude's, unscreened. All electrons are taken to have one mean free path λ, which isn't calculated. Correlations that make electrons heavier are left out.", "These are the figures of the magnetic order that is given, and can change much with that order.", "The remaining notes are on the crystal's structure and ground state.", "r²SCAN puts the magnetic metals Cr, Fe and Co too low in energy beside many of their compounds, so one that has been made can seem unstable, most of all where that element is among its competing phases.", "r²SCAN can give a metal moments that are too large, or that the real one lacks, and can choose the wrong order."], "caution": "The crystal's structure or ground state is in some doubt; see the notes after the results.", "values": {"plasma_frequency_eV": 5.02, "rms_fermi_velocity_1e5_m_per_s": 4.67, "resistivity_times_mean_free_path_1e-16_ohm_m2": 10.4, "lowest_plasma_frequency_eV": 4.03, "highest_plasma_frequency_eV": 5.44, "resistivity_times_mean_free_path_along_best_axis_1e-16_ohm_m2": 8.68, "resistivity_times_mean_free_path_along_worst_axis_1e-16_ohm_m2": 17.3, "spin_polarisation_of_current_percent": 28}, "structure": {"cell": {"a": 3.329, "c": 13.471}, "sites": [["Sc", "2g", 0, 0, 0.1144], ["Sc", "2g", 0, 0, 0.3711], ["Fe", "1c", 0.5, 0.5, 0], ["Au", "1d", 0.5, 0.5, 0.5], ["Au", "2h", 0.5, 0.5, 0.244]], "relaxed_in": "r²SCAN", "starting_structure": "a guess, made by putting other elements into a known structure and scaling its cell"}, "ground_state": {"method": "r²SCAN", "program": "dft", "energy_above_hull_meV_per_atom": 75, "magnetic_order": "ferromagnetic", "kind_of_order_is_decided_in_this_method": false}, "notes_on_the_results": {"notes": ["The plasma frequency is 5.44 eV in the ab plane and 4.03 along c, with a root mean square of 5.02.", "The resistivity times λ is 8.68 × 10⁻¹⁶ Ω m² in the ab plane and 17.3 along c, with a harmonic mean of 10.4.", "The mean plasma frequency is 4.01 eV for the majority spin and 3.02 eV for the minority spin, which add in squares. In these sums the two spins have 0.32 and 0.50 states per eV and atom, with root-mean-square velocities of 5.98 and 3.60 × 10⁵ m/s. With one relaxation time, the current's spin polarisation is 28%, in favour of the majority spin.", "The remaining notes are on the crystal's structure and ground state.", "The magnetic order is undecided, since the lowest states are too close to rank with confidence."]}, "run_times": {"this_property": ["r²SCAN single point with band energies, 8 runs (8 atoms, 576 k-points, spin-polarised): from 14 s (bands at 63 k-points) to 31 s (bands at 320 k-points) on 16 vCPUs (AMD EPYC), summing to 3.1 min.", "BoltzTraP2, band interpolation and Boltzmann transport, 4 runs (8 atoms, 16 bands): from 12 s (63 irreducible k-points) to 21 s (900 irreducible k-points) on 4 vCPUs (AMD EPYC), summing to 62 s.", "Together these used 54 vCPU-minutes."]}}